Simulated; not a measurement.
{"formula": "IrZn3", "space_group": "Pmmn", "property": "orbital make-up of the electronic states", "method": {"name": "r²SCAN, with Löwdin's projections of the states", "program": "our DFT code", "known_error": "In our tests on 61 crystals, our DFT code and VASP agreed within 0.05 eV on a centre and 1 point on a share nine times in ten, but another choice of orbitals often changes a share by 10 to 60% of itself, and typically moves a centre by 0.1 eV, or by 0.3 for an early metal's d and 0.7 for a metal's p."}, "notes": ["Our DFT code projects the states on free atoms' orbitals, made orthogonal by Löwdin's method, and our own script averages over energy, so counts and shares are approximate.", "A shell's centre is the mean energy of the middle 80% of its filled states, over all its element's atoms, and its marks are the means around their 10% and 90% points. Its count includes its share of the bonds, so a formally empty shell has one too.", "In our tests against measurement (in arXiv:1505.05245 and arXiv:2007.11150), r²SCAN put the d states of Zn and Cd 1.6 to 3.2 eV too high.", "Energies are from the Fermi level, and states are counted down to −12 eV, or −17 for Zn 3d. A shell may have gaps between its marks, so its centre is a mean and needn't be a level. Weight in a distant band can pull a mark far out, and the centre too.", "Densities of states are of both spins, and are converged to about 5%, except beside narrow peaks and in dips. Those at the Fermi level are averaged over about 0.1 eV, so beside a steep edge they take in its tail.", "These states are calculated without spin–orbit coupling, which would split Ir 5d."], "caution": "Some of these results are doubtful; see the notes after them.", "values": {"filled_shells": {"Ir 5d": {"electrons_per_atom": 8.6, "centre_eV": -2.73, "lower_mark_eV": -5.8, "upper_mark_eV": -1.3}, "Zn 3d": {"electrons_per_atom": 10.0, "centre_eV": -7.64, "lower_mark_eV": -8.3, "upper_mark_eV": -6.9}}, "states_at_the_fermi_level_per_eV_per_atom": 0.33, "mean_states_per_eV_per_atom_in_ranges_from_the_fermi_level": {"−1.5 to 0 eV": 0.32, "−0.3 to 0 eV": 0.32, "0 to 0.3 eV": 0.33, "0 to 1.5 eV": 0.28}, "shares_at_the_fermi_level_percent": {"Ir 5d": 39, "Zn 3d": 2, "the rest": 59}, "states_at_the_fermi_level_per_eV_per_atom_of_its_element": {"Ir 5d": 0.52, "Zn 3d": 0.009}}, "structure": {"origin_choice": 2, "cell": {"a": 4.285, "b": 5.287, "c": 4.827}, "sites": [["Ir", "2a", 0.25, 0.25, 0.1723], ["Zn", "2b", 0.25, 0.75, 0.138], ["Zn", "4e", 0.25, 0.0061, 0.6605]], "relaxed_in": "r²SCAN", "starting_structure": "a calculated one from the Open Quantum Materials Database"}, "ground_state": {"method": "r²SCAN", "program": "our DFT code", "energy_above_hull_meV_per_atom": 9, "magnetic_order": "none"}, "notes_on_the_results": {"notes": ["Within 1.5 eV of the Fermi level the density of states, per eV and atom and averaged over about 0.1 eV, is highest (0.64) at the lower end of that range. Within 1.5 eV of the Fermi level it is lowest (0.24) at −0.50 eV.", "The rest of the states lies in shells that aren't named, such as most elements' outer s, or in no orbital, as between the atoms. At the Fermi level it is so large that the named shells are a poor description. Most metals' empty p shells aren't projected on, so their neighbours' counts and shares take in part of that weight."]}, "run_times": {"this_property": ["Our DFT code, r²SCAN single point with density of states (8 atoms, 448 k-points, 2,730-point k-mesh for the density of states): 19 s on 16 vCPUs (AMD EPYC)."]}}